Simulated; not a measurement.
{"step": "Hacac* → acac* + H*", "abbreviations": {"Hacac": "acetylacetone (enol), C5H8O2", "acac": "acetylacetonate, C5H7O2"}, "face": "MnP-type RhSi(011)", "about": "Part of a network of reactions for the thermal atomic layer deposition of RhSi on itself. The slab was cut from the crystal at rev-vdW-DF2's lattice (a = 5.570, b = 3.107, c = 6.393 Å), and is 7.0 Å thick, with its lowest 50% of atoms held and Si outermost. In rev-vdW-DF2 it had the lowest surface energy of 38 endings of 9 low-index faces that aren't polar, each in its smallest cell, at chemical potentials midway between those of the film's equilibria with its two neighbouring solids. In rev-vdW-DF2's tests of this slab with Cl, CO and an adatom, a finer k-mesh than the energies' moved an energy of adsorption by up to 0.02 eV (1.2%), and more held layers by 0.05 eV (3.8%), where the percentages are of those energies' mean size. The film is taken to be this form of the crystal, though it may grow in another, or be amorphous.", "method": "Plane-wave PAW DFT in our DFT code. rev-vdW-DF2 made the structures and vibrations, from starts that learned potentials proposed, and r²SCAN+rVV10, optB88-vdW and RPBE are single points on those structures. optB88-vdW is close kin to rev-vdW-DF2, so their agreement shows little, and RPBE has no dispersion, so it binds large fragments too weakly. A star marks what is adsorbed. Each fragment is alone in its cell on a clean face, where a film that grows is crowded and rough. Energies are electronic, with no zero-point energy unless they say so. The slab is Rh48Si48, with its lowest 48 atoms held, in a cell of 1.58 nm² by 25 Å, with a dipole correction. Its k-mesh is 2×2 shifted for structures and 2×2 shifted for energies, which are extrapolated from a Gaussian smearing of 0.2 eV. Each energy had a search for lower electronic states. rev-vdW-DF2's also tested for a magnet, and the other methods have spin only where it found one. Wavenumbers are with the slab held still, so by the reduced mass the stretch of a bond to one of its atoms is too low, by up to about half where that atom is much the lighter. Reactants and products are each at their lowest found, and apart, from runs that aren't among those timed here. Free molecules and solids were relaxed in rev-vdW-DF2 too, in cells and meshes of their own, and each method has one cutoff for them and the slab. Atoms count as bonded within 1.22 times the sum of their covalent radii plus 0.1 Å, and hollows of different stacking aren't told apart.", "search": "The learned potential PET-MAD began 18 scans and 40 guesses with the bonds half made, and refined the lowest, which it also tried at 24 other places. Another learned potential climbed from 32 copies of the lowest tops. DFT tried 3 of the lowest paths, and a lower one may exist. Moves between sites and conformers are taken to be faster than the step. One calculator jumped between all these structures, which is the likely cause of any warning on its trajectory's energy.", "known_errors": ["Against 15 barriers of small molecules on Ru, Rh, Ir and NiAl, derived from measurements (three are those of functionals that match molecular beams, one of them RPBE), the mean absolute error was 0.41 eV (46% of the mean size) in rev-vdW-DF2, 0.50 (55%) in r²SCAN+rVV10, 0.35 (39%) in optB88-vdW and 0.16 (18%) in RPBE. On average rev-vdW-DF2 put the 7 from the gas 0.56 eV (77%) too low, the 5 splittings on the surface 0.29 eV (31%) too low and the 3 recombinations 0.28 eV (22%) too high. In rev-vdW-DF2, 29 differences between them of over 0.2 eV (0.87 on average) were 58% off, and 86% had the right sign. So rev-vdW-DF2 missed our pass mark (0.2 eV and 25%, with differences under 50% off and 85% right in sign). RPBE met it. Trends between faces are barely tested. No measured case had a halogen, a precursor or a large ligand, or was on Mo or a silicide.", "A random 162 steps were searched again on PET-MAD alone, about three times as hard and from another seed. In rev-vdW-DF2 its top was over 0.1 eV lower (about 14% of a typical barrier) in 24, and that much higher in 11. Only 10 of the lower ones were converged saddles that lead to the products, and those were at most 0.5 eV lower.", "As a test of the program alone, VASP made r²SCAN+rVV10 single points on the same structures for 1099 steps of smaller fragments without spin. Its barriers differed from our DFT code's by a mean 0.004 eV (0.6% of their mean size), and by at most 0.03."], "outcome": "The top is a saddle that was converged on DFT's forces, with a negative curvature along its mode. DFT relaxations from its two sides gave the structures before and after it. Those could stop at 0.05 eV/Å, so either may be a shelf and no true minimum.", "top_above_the_reactants_eV": {"rev-vdW-DF2": 0.42, "r²SCAN+rVV10": 0.43, "optB88-vdW": 0.57, "RPBE": 0.54, "range": "0.15 eV, 31% of their mean size (0.15 eV without RPBE)"}, "top_above_the_free_molecule_eV": {"rev-vdW-DF2": -1.01, "r²SCAN+rVV10": -1.25, "optB88-vdW": -1.0, "RPBE": 0.4, "range": "1.65 eV, 180% of their mean size (0.25 eV without RPBE)", "signs": "differ, but only by RPBE's"}, "reaction_energy_eV": {"rev-vdW-DF2": -0.51, "r²SCAN+rVV10": -0.6, "optB88-vdW": -0.46, "RPBE": -0.15, "range": "0.45 eV, 105% of their mean size (0.14 eV without RPBE)", "signs": "agree"}, "rates": {"about": "By transition-state theory, at kT/h over the highest in free energy of the top and the two sides, with no tunnelling, diffusion or count of equivalent paths. Where two fragments meet, a constant is per site, and is to be multiplied by both coverages. The adsorbate's atoms vibrate harmonically on a rigid slab, with imaginary modes and those under 50 cm⁻¹ raised to that, which understates the entropy of what is loosely bound.", "°C": [200, 300, 400], "forward": {"rev-vdW-DF2_zero_point_change_to_the_top_eV": -0.17, "rev-vdW-DF2_prefactor_over_the_top_at_300_°C_per_s": "2.3e+12", "log10_rate_constant_per_s": {"rev-vdW-DF2": [9.7, 10.2, 10.5], "r²SCAN+rVV10": [9.6, 10.1, 10.4], "optB88-vdW": [8.1, 8.9, 9.4], "RPBE": [8.4, 9.1, 9.6], "range": [1.6, 1.3, 1.1], "range_without_RPBE": [1.6, 1.3, 1.1]}}, "backward": {"rev-vdW-DF2_zero_point_change_to_the_top_eV": -0.07, "rev-vdW-DF2_prefactor_over_the_top_at_300_°C_per_s": "4.4e+13", "log10_rate_constant_per_s": {"rev-vdW-DF2": [4.4, 6.1, 7.3], "r²SCAN+rVV10": [3.4, 5.2, 6.5], "optB88-vdW": [3.4, 5.3, 6.6], "RPBE": [7.0, 8.2, 9.1], "range": [3.6, 3.0, 2.6], "range_without_RPBE": [1.0, 0.9, 0.8]}}, "from_the_gas": {"about": "Of an ideal gas that is trapped at every collision, and then either leaves or takes this step, on 15 sites a nm².", "collisions_per_site_and_s_at_10_Pa": [8100.0, 7300.0, 6800.0], "log10_chance_per_collision": {"rev-vdW-DF2": [0.0, 0.0, 0.0], "r²SCAN+rVV10": [0.0, 0.0, 0.0], "optB88-vdW": [0.0, 0.0, 0.0], "RPBE": [-9.4, -8.8, -8.3], "range": [9.4, 8.8, 8.3], "range_without_RPBE": [0.0, 0.0, 0.0]}}}, "in_rev-vdW-DF2": {"apart": {"Hacac*": "O to 1 Si; C to 1 Si", "acac*": "O to 1 Si (×2); C to 1 Rh (×2)", "H*": "H to 1 Si"}, "along_the_path": {"before": {"eV_against_the_top_on_the_structures_mesh": -0.32, "parting_O14–H15_Å": 1.01, "bonded": "C to 1 Rh; O to 1 Si; C to 1 Si"}, "top": {"eV_against_the_top_on_the_structures_mesh": 0.0, "parting_O14–H15_Å": 1.37, "bonded": "C to 1 Rh; O to 1 Si; C to 1 Si; H to 1 Rh"}, "after": {"eV_against_the_top_on_the_structures_mesh": -0.07, "parting_O14–H15_Å": 2.0, "bonded": "C to 1 Rh; O to 1 Si; C to 1 Si; H to 1 Rh"}}, "at_the_top": {"bonds_to_the_slab_Å": {"C5–Rh(s)": [2.24], "O6–Si(s)": [1.7], "C7–Si(s)": [2.0], "H15–Rh(s)": [1.75]}, "own_bonds_Å": {"C1–C5": 1.51, "C5–O6": 1.41, "C5–C7": 1.55, "C7–C9": 1.46, "C9–C10": 1.5, "C9–O14": 1.26}, "bader_charge_e": -1.16, "bader_charges_e": {"C1": 0.03, "C5": 0.41, "O6": -1.29, "C7": -0.51, "C9": 0.83, "C10": 0.01, "O14": -1.06}, "work_function_eV": {"clean": 4.84, "with_it": 4.42}, "d_band_centre_of_the_bonded_atoms_when_clean_eV": -2.06, "largest_move_of_a_slab_atom_Å": 0.16, "wavenumbers_cm-1": "566i 64 85 101 117 139 195 222 281 303 313 381 392 481 528 615 621 683 762 817 869 917 943 986 992 1008 1030 1081 1106 1199 1331 1338 1353 1407 1410 1418 1421 1575 2886 2943 2987 2995 2997 3031 3054", "structure_Å": "C1 0.00 0.00 2.32; H2 -0.87 -0.65 2.17; H3 0.24 0.04 3.40; H4 -0.25 1.01 1.98; C5 1.21 -0.53 1.59; O6 2.30 0.36 1.73; C7 1.53 -1.99 2.00; H8 0.68 -2.43 2.54; C9 2.80 -2.38 2.60; C10 2.80 -3.42 3.68; H11 2.45 -2.96 4.63; H12 2.09 -4.22 3.43; H13 3.80 -3.82 3.83; O14 3.91 -1.95 2.18; H15 3.76 -1.63 0.85; Rh(s) 0.75 -0.62 -0.61; Si(s) 2.81 0.59 0.13; Si(s) 1.50 -2.74 0.15; Rh(s) 3.43 -1.56 -0.87"}}, "notes": ["No barrier was sought between the gas and its adsorbed state."], "run_times": ["a search for a fragment's poses with the learned potential PET-MAD (111 atoms): 935 s on 16 vCPUs (AMD EPYC).", "a search for a step's saddles with the learned potential PET-MAD (111 atoms): 1,219 s on 16 vCPUs (AMD EPYC).", "rev-vdW-DF2 search for a saddle and its ends in our DFT code, with the learned potential PET-MAD choosing the steps (111 atoms): 1,655 s on 16 vCPUs (Intel Xeon).", "rev-vdW-DF2 relaxation of a slab in our DFT code (96 atoms): 34 s on 16 vCPUs (AMD EPYC).", "rev-vdW-DF2 single point on a slab in our DFT code, with a search for lower electronic states, 3 runs (96 to 111 atoms): 30 to 284 s each on 16 vCPUs (AMD EPYC).", "r²SCAN+rVV10 single point on a slab in our DFT code, with a search for lower electronic states, 2 runs (96 to 111 atoms): 138 to 201 s each on 16 vCPUs (AMD EPYC).", "optB88-vdW single point on a slab in our DFT code, with a search for lower electronic states, 2 runs (96 to 111 atoms): 26 to 54 s each on 16 vCPUs (AMD EPYC).", "RPBE single point on a slab in our DFT code, with a search for lower electronic states, 2 runs (96 to 111 atoms): 19 to 70 s each on 16 vCPUs (AMD EPYC, Intel Xeon).", "searches for saddles and their ends with a learned potential, and not DFT (111 atoms): 29 s on one shared H100.", "rev-vdW-DF2 force constants of an adsorbate by finite differences in our DFT code, 3 runs (111 atoms): 714 to 2,197 s each on 16 vCPUs (AMD EPYC, Intel Xeon)."]}